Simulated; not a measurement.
{"formula": "NaCrGe2O6", "space_group": "C2/c", "property": "infrared spectrum", "method": {"name": "r²SCAN+U (U = 1 eV on Cr), from the harmonic vibrations at Γ and the Born charges, with those charges from Berry phases, and with the electronic permittivity in HSE06", "program": "dft", "known_error": "In our tests of r²SCAN on 200 measured infrared and Raman lines of 41 crystals, half of the frequencies were within 1.6% and nine in ten within 7%, soft ones worst, but no intensity was compared with a measurement; none of those tests was on a magnet."}, "notes": ["In our tests HSE06's electronic permittivity was 5% below the measured one in MnO, and 7 to 25% below PBEsol+U's in four oxides.", "By symmetry, the optical modes are 14Ag + 16Bg, seen in Raman spectra alone; and 13Au + 14Bu, seen in infrared spectra alone.", "Only a few kinds of bond are examined in naming a mode's motion, so it may also stretch others.", "The lines are at their harmonic, transverse frequencies. Stability away from Γ wasn't calculated. Intensities are areas, averaged over directions and for a mole of the formula as it's written. A relative one has the largest as 100, and is null where symmetry forbids the line. Brackets give the direction of the field that is absorbed. Only the main shares of the kinetic energy are given.", "The remaining notes are on the crystal's structure and ground state.", "In our tests on oxides, the gap in r²SCAN with a U missed measured ones by 0.5 eV on average, and was about as often too wide as too narrow.", "r²SCAN+U can choose the wrong magnetic order, or give one to a crystal that really has none."], "caution": "Some of these results are doubtful; see the notes after them.", "structure": {"cell": {"a": 9.94, "b": 8.828, "c": 5.461, "beta": 107.35}, "sites": [["Na", "4e", 0, 0.1955, 0.25], ["Cr", "4e", 0, 0.588, 0.25], ["Ge", "8f", 0.2097, 0.0967, 0.772], ["O", "8f", 0.1055, 0.4176, 0.1285], ["O", "8f", 0.1369, 0.0167, 0.9975], ["O", "8f", 0.1394, 0.2739, 0.6849]], "relaxed_in": "r²SCAN+U (U = 1 eV on Cr)", "starting_structure": "a measured one from the Crystallography Open Database"}, "values": {"infrared_active_lines": 27, "strongest_line_cm-1": 720, "its_intensity_km_per_mol": 1203, "total_intensity_km_per_mol": 6530, "highest_polar_longitudinal_frequency_cm-1": 954, "lines": [{"frequency_cm-1": 91, "symmetry": "Ag", "relative_intensity": null, "raman_active": true, "kinetic_energy": "O 57%, Ge 43%"}, {"frequency_cm-1": 111, "symmetry": "Bg", "relative_intensity": null, "raman_active": true, "kinetic_energy": "Ge 43%, Na 43%"}, {"frequency_cm-1": 119, "symmetry": "Bu (⊥ b)", "relative_intensity": 0, "raman_active": false, "kinetic_energy": "O 49%, Na 24%"}, {"frequency_cm-1": 120, "symmetry": "Ag", "relative_intensity": null, "raman_active": true, "kinetic_energy": "O 57%, Ge 42%"}, {"frequency_cm-1": 139, "symmetry": "Bg", "relative_intensity": null, "raman_active": true, "kinetic_energy": "Na 51%, O 27%, Ge 21%"}, {"frequency_cm-1": 145, "symmetry": "Bu (⊥ b)", "relative_intensity": 4, "raman_active": false, "kinetic_energy": "Na 56%, O 23%"}, {"frequency_cm-1": 160, "symmetry": "Ag", "relative_intensity": null, "raman_active": true, "kinetic_energy": "Ge 40%, Na 38%, O 22%"}, {"frequency_cm-1": 171, "symmetry": "Au (∥ b)", "relative_intensity": 0, "raman_active": false, "kinetic_energy": "O 40%, Ge 39%"}, {"frequency_cm-1": 174, "symmetry": "Bg", "relative_intensity": null, "raman_active": true, "kinetic_energy": "O 41%, Ge 27%, Na 23%"}, {"frequency_cm-1": 196, "symmetry": "Bg", "relative_intensity": null, "raman_active": true, "kinetic_energy": "Na 39%, Ge 25%, O 18%"}, {"frequency_cm-1": 199, "symmetry": "Au (∥ b)", "relative_intensity": 5, "raman_active": false, "kinetic_energy": "Na 67%, O 15%, Ge 15%"}, {"frequency_cm-1": 204, "symmetry": "Ag", "relative_intensity": null, "raman_active": true, "kinetic_energy": "Ge 44%, Cr 28%"}, {"frequency_cm-1": 211, "symmetry": "Bu (⊥ b)", "relative_intensity": 7, "raman_active": false, "kinetic_energy": "Na 76%, O 17%"}, {"frequency_cm-1": 215, "symmetry": "Bu (⊥ b)", "relative_intensity": 6, "raman_active": false, "kinetic_energy": "Ge 39%, O 38%, Cr 17%"}, {"frequency_cm-1": 224, "symmetry": "Au (∥ b)", "relative_intensity": 7, "raman_active": false, "kinetic_energy": "O 74%, Ge 20%"}, {"frequency_cm-1": 232, "symmetry": "Bu (⊥ b)", "relative_intensity": 14, "raman_active": false, "kinetic_energy": "O 54%, Ge 38%"}, {"frequency_cm-1": 233, "symmetry": "Bg", "relative_intensity": null, "raman_active": true, "kinetic_energy": "O 42%, Ge 35%, Cr 16%"}, {"frequency_cm-1": 244, "symmetry": "Ag", "relative_intensity": null, "raman_active": true, "kinetic_energy": "Na 47%, Ge 27%, O 23%"}, {"frequency_cm-1": 248, "symmetry": "Bu (⊥ b)", "relative_intensity": 0, "raman_active": false, "kinetic_energy": "O 60%, Na 21%"}, {"frequency_cm-1": 249, "symmetry": "Au (∥ b)", "relative_intensity": 0, "raman_active": false, "kinetic_energy": "Ge 43%, O 42%"}, {"frequency_cm-1": 250, "symmetry": "Bg", "relative_intensity": null, "raman_active": true, "kinetic_energy": "O 39%, Na 30%, Ge 24%"}, {"frequency_cm-1": 269, "symmetry": "Bg", "relative_intensity": null, "raman_active": true, "kinetic_energy": "O 61%, Cr 20%, Ge 16%"}, {"frequency_cm-1": 283, "symmetry": "Au (∥ b)", "relative_intensity": 0, "raman_active": false, "kinetic_energy": "O 43%, Ge 35%, Cr 15%"}, {"frequency_cm-1": 289, "symmetry": "Ag", "relative_intensity": null, "raman_active": true, "kinetic_energy": "O 90%"}, {"frequency_cm-1": 291, "symmetry": "Bu (⊥ b)", "relative_intensity": 16, "raman_active": false, "kinetic_energy": "O 84%"}, {"frequency_cm-1": 296, "symmetry": "Bg", "relative_intensity": null, "raman_active": true, "kinetic_energy": "O 65%, Cr 26%"}, {"frequency_cm-1": 328, "symmetry": "Ag", "relative_intensity": null, "raman_active": true, "kinetic_energy": "O 46%, Cr 36%, Ge 18%"}, {"frequency_cm-1": 329, "symmetry": "Bg", "relative_intensity": null, "raman_active": true, "kinetic_energy": "O 58%, Cr 33%"}, {"frequency_cm-1": 354, "symmetry": "Au (∥ b)", "relative_intensity": 24, "raman_active": false, "kinetic_energy": "O 92%"}, {"frequency_cm-1": 371, "symmetry": "Ag", "relative_intensity": null, "raman_active": true, "kinetic_energy": "O 77%, Cr 16%"}, {"frequency_cm-1": 374, "symmetry": "Au (∥ b)", "relative_intensity": 0, "raman_active": false, "kinetic_energy": "O 74%, Ge 16%"}, {"frequency_cm-1": 376, "symmetry": "Bu (⊥ b)", "relative_intensity": 15, "raman_active": false, "kinetic_energy": "O 63%, Cr 31%"}, {"frequency_cm-1": 409, "symmetry": "Bg", "relative_intensity": null, "raman_active": true, "kinetic_energy": "O 50%, Cr 41%"}, {"frequency_cm-1": 412, "symmetry": "Ag", "relative_intensity": null, "raman_active": true, "kinetic_energy": "O 73%, Ge 19%"}, {"frequency_cm-1": 427, "symmetry": "Au (∥ b)", "relative_intensity": 28, "raman_active": false, "kinetic_energy": "O 66%, Cr 30%"}, {"frequency_cm-1": 441, "symmetry": "Bu (⊥ b)", "relative_intensity": 57, "raman_active": false, "kinetic_energy": "Cr 44%, O 42%"}, {"frequency_cm-1": 459, "symmetry": "Bg", "relative_intensity": null, "raman_active": true, "kinetic_energy": "O 60%, Cr 25%"}, {"frequency_cm-1": 464, "symmetry": "Ag", "relative_intensity": null, "raman_active": true, "kinetic_energy": "O 96%"}, {"frequency_cm-1": 466, "symmetry": "Bu (⊥ b)", "relative_intensity": 25, "raman_active": false, "kinetic_energy": "O 80%"}, {"frequency_cm-1": 478, "symmetry": "Bg", "relative_intensity": null, "raman_active": true, "kinetic_energy": "O 93%"}, {"frequency_cm-1": 493, "symmetry": "Au (∥ b)", "relative_intensity": 12, "raman_active": false, "kinetic_energy": "O 57%, Ge 42%"}, {"frequency_cm-1": 509, "symmetry": "Bu (⊥ b)", "relative_intensity": 25, "raman_active": false, "kinetic_energy": "O 64%, Ge 27%"}, {"frequency_cm-1": 520, "symmetry": "Au (∥ b)", "relative_intensity": 13, "raman_active": false, "kinetic_energy": "O 93%"}, {"frequency_cm-1": 534, "symmetry": "Bg", "relative_intensity": null, "raman_active": true, "kinetic_energy": "O 61%, Ge 38%"}, {"frequency_cm-1": 552, "symmetry": "Ag", "relative_intensity": null, "raman_active": true, "kinetic_energy": "O 78%, Ge 22%"}, {"frequency_cm-1": 720, "symmetry": "Bu (⊥ b)", "relative_intensity": 100, "raman_active": false, "kinetic_energy": "O 85%", "motion": "stretches Ge–O"}, {"frequency_cm-1": 733, "symmetry": "Au (∥ b)", "relative_intensity": 0, "raman_active": false, "kinetic_energy": "O 89%", "motion": "stretches Ge–O"}, {"frequency_cm-1": 747, "symmetry": "Bg", "relative_intensity": null, "raman_active": true, "kinetic_energy": "O 90%", "motion": "stretches Ge–O"}, {"frequency_cm-1": 772, "symmetry": "Ag", "relative_intensity": null, "raman_active": true, "kinetic_energy": "O 86%", "motion": "stretches Ge–O"}, {"frequency_cm-1": 799, "symmetry": "Bg", "relative_intensity": null, "raman_active": true, "kinetic_energy": "O 86%", "motion": "stretches Ge–O"}, {"frequency_cm-1": 810, "symmetry": "Bu (⊥ b)", "relative_intensity": 71, "raman_active": false, "kinetic_energy": "O 91%", "motion": "stretches Ge–O"}, {"frequency_cm-1": 816, "symmetry": "Ag", "relative_intensity": null, "raman_active": true, "kinetic_energy": "O 91%", "motion": "stretches Ge–O"}, {"frequency_cm-1": 822, "symmetry": "Au (∥ b)", "relative_intensity": 89, "raman_active": false, "kinetic_energy": "O 88%", "motion": "stretches Ge–O"}, {"frequency_cm-1": 840, "symmetry": "Bu (⊥ b)", "relative_intensity": 13, "raman_active": false, "kinetic_energy": "O 90%", "motion": "stretches Ge–O"}, {"frequency_cm-1": 862, "symmetry": "Ag", "relative_intensity": null, "raman_active": true, "kinetic_energy": "O 92%", "motion": "stretches Ge–O"}, {"frequency_cm-1": 922, "symmetry": "Au (∥ b)", "relative_intensity": 9, "raman_active": false, "kinetic_energy": "O 96%", "motion": "stretches Ge–O"}, {"frequency_cm-1": 926, "symmetry": "Bg", "relative_intensity": null, "raman_active": true, "kinetic_energy": "O 96%", "motion": "stretches Ge–O"}]}, "ground_state": {"method": "r²SCAN+U", "program": "dft", "energy_above_hull_meV_per_atom": 0, "magnetic_order": "ferromagnetic", "kind_of_order_is_decided_in_this_method": false}, "notes_on_the_results": {"notes": ["The second strongest line, at 822 cm⁻¹, is 89% as strong as the strongest, so a small error could make them change places.", "The Born charges, as means over directions and each element's atoms, are 1.12 for Na, 3.30 for Cr, 3.54 for Ge and −1.92 for O. A line's dipole needn't follow from the mean Born charges, since their principal values run from −3.28 to −1.09 for O.", "The remaining notes are on the crystal's structure and ground state.", "The magnetic order is undecided, since the lowest states are too close to rank with confidence.", "The gap depends on the order: in r²SCAN+U and on the same k-points, another state, with opposed spins and no net moment, has a gap that is 0.12 eV wider."]}, "run_times": {"this_property": ["r²SCAN+U finite-difference Γ-point phonons with their ground state (20 atoms, 45 k-points, spin-polarised): 2.8 min on 16 vCPUs (AMD EPYC).", "r²SCAN+U single point with Berry-phase polarisation, 31 runs (20 atoms, 80 k-points, spin-polarised): 14 to 28 s each on 16 vCPUs, summing to 11 min.", "HSE06 single point (20 atoms, 12 k-points, spin-polarised): 18 s on 16 vCPUs (AMD EPYC).", "HSE06 DFPT permittivity and Born charges with their ground state (20 atoms, 12 k-points, further k-points of its own for the field's response, spin-polarised): 4.8 min on 16 vCPUs (AMD EPYC).", "Together these used 5.1 vCPU-hours."]}}